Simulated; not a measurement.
{"material": "amorphous B₁O₀.₃₃N₀.₇₈ on GaN", "family": "amorphous insulators on GaN and silicon carbide", "design": {"channel": "GaN", "host": "B", "guest": null, "share": 0.1, "nitrogen": 0.7}, "what": "one cell of amorphous B₁O₀.₃₃N₀.₇₈", "formula": "B71N55O24", "method": "Quenched from the melt with the learned potential PET-MAD, which also gave the vibrations, and relaxed with its cell in r²SCAN (our DFT code). The gap with vibrations is from one snapshot, so its difference from the gap at rest is noisy. A gap is at Γ. It passes over one filled level for every 20 anions, and up to as many empty ones that are spread over fewer than ten atoms. The optical permittivity is from r²SCAN in VASP.", "check_against_measurements": {"summary": "Barriers for holes were compared with 18 photoemission values from three groups, mostly of simple oxides on GaN. A change of insulator within one group's values was 0.63 eV off, against 1.03 eV for predicting no change, but among the metal oxides alone it was hardly better than predicting no change. Barriers for electrons failed the same check (1.6 eV off, no better than no change), and oxynitrides, the interface's own dipole and the other properties are unchecked.", "properties": {"barrier for holes": {"bar": "missed, with an error in a change of 0.63 eV, where 0.5 was allowed and predicting no change gives 1.03", "least_change_taken_as_resolved": "0.65 eV"}}, "failed": {"barrier for electrons": "an error in a change of 1.63 eV, against a bar of 0.50 and 1.60 for predicting no change"}}, "known_limit": "Against 12 measured cases on GaN and SiC, ten of this method's conduction edges were within about 0.8 eV, as often high as low. MgO's was about 3 eV too low, and that of an oxide of Al and Ti 1.5 eV too high. So a change in the barrier for electrons between insulators was no better than predicting none.", "caveats": ["By our own rule, a cell is partly crystallised if its cations' strongest Bragg peak is over half a perfect crystal's. Glassy ones have 0.15 to 0.4 of it, and some lie between.", "The hybrid's gaps of these glasses can miss those of real films by about 2 eV either way. Silica's is 9.9 eV against a measured 8.9 (Afanas'ev and Stesmans, 2000), and MgO's barriers on GaN are 2.3 eV for holes and 0.1 for electrons, against a measured 1.2 and 2.8 (Supardan and colleagues, 2019)."], "quench_ps": 13.8, "partly_crystallised": false, "density_g_cm3": 1.722, "optical_permittivity_zz": 2.784, "gap_ev": {"r2scan": 3.884, "hse06": 4.762, "dielectric_dependent_pbe0": 6.519, "dielectric_dependent_pbe0_with_vibrations": 6.305}, "cations": {"B": {"anions_around": 2.944, "median_bond_angstrom": 1.44}}, "largest_force_left_ev_angstrom": 0.06, "structure_from_learned_potential": {"lattice_angstrom": [[12.247, 0.0, 0.0], [0.0, 12.247, 0.0], [0.0, 0.0, 12.247]], "sites_fractional": [["B", 0.9426, 0.4459, 0.402], ["B", 0.3, 0.026, 0.3963], ["B", 0.8971, 0.0442, 0.7911], ["N", 0.0715, 0.3995, 0.744], ["B", 0.4675, 0.1122, 0.1291], ["B", 0.9266, 0.893, 0.0743], ["B", 0.8429, 0.7181, 0.0332], ["N", 0.9504, 0.1485, 0.7758], ["O", 0.0156, 0.6807, 0.8859], ["O", 0.4391, 0.3991, 0.8325], ["N", 0.9643, 0.853, 0.561], ["B", 0.235, 0.2108, 0.4489], ["B", 0.4795, 0.5589, 0.5554], ["B", 0.2403, 0.8263, 0.4079], ["B", 0.0513, 0.3675, 0.6335], ["B", 0.5026, 0.5635, 0.252], ["B", 0.0798, 0.5256, 0.4941], ["O", 0.5208, 0.6916, 0.9383], ["N", 0.5405, 0.0242, 0.1251], ["N", 0.8993, 0.198, 0.9729], ["B", 0.6425, 0.5848, 0.6764], ["B", 0.7965, 0.3275, 0.3896], ["N", 0.402, 0.0098, 0.4543], ["B", 0.3068, 0.7938, 0.6158], ["O", 0.576, 0.507, 0.3147], ["B", 0.016, 0.068, 0.4974], ["N", 0.7196, 0.9175, 0.1958], ["N", 0.8566, 0.6112, 0.9837], ["N", 0.4947, 0.5506, 0.1362], ["B", 0.9126, 0.915, 0.6272], ["N", 0.2693, 0.3549, 0.72], ["B", 0.47, 0.0981, 0.4906], ["O", 0.0906, 0.4328, 0.5527], ["N", 0.7006, 0.5482, 0.0994], ["N", 0.8706, 0.0077, 0.8982], ["B", 0.3341, 0.6671, 0.2654], ["O", 0.5124, 0.8672, 0.0064], ["O", 0.2924, 0.6164, 0.8287], ["B", 0.2922, 0.735, 0.833], ["B", 0.3859, 0.35, 0.7499], ["N", 0.1267, 0.7902, 0.4426], ["B", 0.9749, 0.0248, 0.2016], ["N", 0.5954, 0.5881, 0.7885], ["B", 0.4576, 0.7838, 0.9546], ["B", 0.9431, 0.383, 0.2113], ["B", 0.7249, 0.6325, 0.1889], ["N", 0.578, 0.5815, 0.5836], ["B", 0.9501, 0.2591, 0.4992], ["B", 0.2241, 0.3593, 0.9594], ["B", 0.6722, 0.1804, 0.3121], ["N", 0.2068, 0.446, 0.8888], ["N", 0.5444, 0.789, 0.7703], ["B", 0.3009, 0.2515, 0.1139], ["O", 0.256, 0.3018, 0.2065], ["N", 0.4192, 0.2762, 0.6592], ["N", 0.8633, 0.8308, 0.9956], ["B", 0.8107, 0.3918, 0.8913], ["B", 0.5481, 0.9983, 0.6465], ["B", 0.7744, 0.0097, 0.2506], ["B", 0.283, 0.5358, 0.9025], ["N", 0.3936, 0.1828, 0.1241], ["N", 0.1769, 0.5823, 0.4631], ["B", 0.3054, 0.3132, 0.3031], ["B", 0.0906, 0.8784, 0.1841], ["N", 0.3127, 0.8362, 0.5145], ["N", 0.7413, 0.8661, 0.8275], ["B", 0.1803, 0.4034, 0.7789], ["O", 0.0242, 0.0787, 0.6089], ["B", 0.9918, 0.1682, 0.6685], ["B", 0.8021, 0.5274, 0.7608], ["B", 0.0495, 0.8687, 0.4843], ["B", 0.2833, 0.8729, 0.1481], ["N", 0.951, 0.1558, 0.4436], ["O", 0.9784, 0.6712, 0.2737], ["N", 0.853, 0.9814, 0.6967], ["N", 0.7356, 0.4595, 0.8322], ["B", 0.3988, 0.9187, 0.5296], ["B", 0.8788, 0.1358, 0.3564], ["O", 0.2441, 0.9338, 0.3514], ["B", 0.3875, 0.5719, 0.0883], ["N", 0.3768, 0.5345, 0.5286], ["B", 0.8808, 0.296, 0.0477], ["B", 0.6297, 0.0012, 0.193], ["N", 0.1864, 0.8178, 0.1505], ["N", 0.4637, 0.2132, 0.4662], ["N", 0.065, 0.9803, 0.4418], ["B", 0.1747, 0.6902, 0.4083], ["N", 0.9958, 0.2697, 0.6053], ["B", 0.7939, 0.5144, 0.0339], ["O", 0.3546, 0.7905, 0.9189], ["N", 0.9598, 0.4645, 0.2843], ["N", 0.3432, 0.7747, 0.7163], ["B", 0.4878, 0.2671, 0.3655], ["N", 0.5674, 0.4738, 0.9603], ["N", 0.4679, 0.9118, 0.6243], ["N", 0.898, 0.3394, 0.8283], ["O", 0.2446, 0.3098, 0.3981], ["O", 0.6446, 0.7253, 0.2022], ["N", 0.895, 0.3489, 0.4458], ["N", 0.8169, 0.7196, 0.1551], ["N", 0.222, 0.1091, 0.3857], ["B", 0.7228, 0.8008, 0.1849], ["O", 0.7567, 0.5799, 0.6749], ["B", 0.9295, 0.7377, 0.1997], ["N", 0.5315, 0.1008, 0.5919], ["B", 0.4553, 0.4603, 0.929], ["N", 0.9178, 0.5365, 0.793], ["B", 0.7478, 0.9468, 0.7382], ["B", 0.9207, 0.2281, 0.8598], ["B", 0.1184, 0.7106, 0.9132], ["O", 0.7242, 0.4022, 0.3641], ["N", 0.6782, 0.0755, 0.2711], ["N", 0.2632, 0.724, 0.3407], ["O", 0.1604, 0.6701, 0.0127], ["B", 0.9035, 0.0771, 0.992], ["O", 0.4268, 0.6225, 0.3082], ["N", 0.8812, 0.0522, 0.2756], ["O", 0.779, 0.2141, 0.3578], ["N", 0.8219, 0.3955, 0.0064], ["O", 0.4168, 0.3295, 0.3087], ["N", 0.9781, 0.5514, 0.4423], ["B", 0.9661, 0.4258, 0.7922], ["N", 0.3762, 0.9163, 0.1428], ["B", 0.6849, 0.4997, 0.3227], ["N", 0.9228, 0.2966, 0.1556], ["B", 0.551, 0.6842, 0.8318], ["O", 0.1794, 0.7692, 0.8431], ["B", 0.215, 0.7057, 0.102], ["O", 0.242, 0.215, 0.5626], ["N", 0.6352, 0.9666, 0.7168], ["B", 0.8216, 0.8961, 0.9076], ["B", 0.9715, 0.576, 0.3248], ["N", 0.3678, 0.518, 0.9858], ["N", 0.938, 0.0105, 0.0849], ["N", 0.0839, 0.989, 0.2336], ["B", 0.6318, 0.5027, 0.863], ["B", 0.3002, 0.2788, 0.6342], ["N", 0.3076, 0.6454, 0.1492], ["B", 0.2796, 0.5538, 0.4973], ["B", 0.1375, 0.0089, 0.3483], ["B", 0.4729, 0.9304, 0.0874], ["N", 0.248, 0.2755, 0.0149], ["B", 0.4844, 0.2116, 0.5872], ["B", 0.9331, 0.6075, 0.8877], ["O", 0.7542, 0.5795, 0.2901], ["B", 0.6311, 0.8657, 0.782], ["B", 0.4546, 0.8237, 0.7043], ["B", 0.589, 0.5221, 0.0667], ["O", 0.5886, 0.2488, 0.3161], ["N", 0.9835, 0.8294, 0.1576]]}, "structure_after_r2scan": {"lattice_angstrom": [[12.48, 0.416, -0.084], [0.416, 11.935, -0.336], [-0.084, -0.336, 12.465]], "sites_fractional": [["B", 0.9484, 0.4506, 0.404], ["B", 0.2897, 0.0094, 0.397], ["B", 0.8956, 0.0378, 0.79], ["N", 0.0829, 0.394, 0.746], ["B", 0.4455, 0.1243, 0.1423], ["B", 0.9247, 0.8925, 0.0731], ["B", 0.8398, 0.7245, 0.0348], ["N", 0.9515, 0.1392, 0.7757], ["O", 0.0191, 0.679, 0.9003], ["O", 0.4564, 0.3907, 0.8238], ["N", 0.9528, 0.8493, 0.5449], ["B", 0.2334, 0.2052, 0.45], ["B", 0.491, 0.5499, 0.5585], ["B", 0.2339, 0.8102, 0.4116], ["B", 0.0561, 0.3619, 0.6369], ["B", 0.509, 0.5636, 0.2434], ["B", 0.0907, 0.5159, 0.499], ["O", 0.5119, 0.6973, 0.9353], ["N", 0.5192, 0.0306, 0.1454], ["N", 0.9056, 0.1966, 0.9718], ["B", 0.6479, 0.5817, 0.6804], ["B", 0.8046, 0.3415, 0.3957], ["N", 0.3935, 0.99, 0.4489], ["B", 0.3032, 0.7884, 0.6154], ["O", 0.5874, 0.5122, 0.3027], ["B", 0.0059, 0.0612, 0.4958], ["N", 0.7141, 0.9362, 0.1903], ["N", 0.8584, 0.6151, 0.9835], ["N", 0.5039, 0.5514, 0.129], ["B", 0.9032, 0.9132, 0.6163], ["N", 0.2803, 0.3593, 0.7177], ["B", 0.4621, 0.078, 0.4774], ["O", 0.092, 0.4229, 0.557], ["N", 0.7044, 0.5588, 0.0933], ["N", 0.8714, 0.0055, 0.8957], ["B", 0.3316, 0.6535, 0.263], ["O", 0.4909, 0.8776, 0.0139], ["O", 0.3148, 0.6135, 0.8239], ["B", 0.2935, 0.7341, 0.8275], ["B", 0.3965, 0.3468, 0.743], ["N", 0.1269, 0.7755, 0.451], ["B", 0.9706, 0.0285, 0.2011], ["N", 0.5992, 0.5861, 0.7886], ["B", 0.4445, 0.7927, 0.9546], ["B", 0.9345, 0.3841, 0.2143], ["B", 0.7246, 0.6453, 0.1843], ["N", 0.5869, 0.5748, 0.5865], ["B", 0.9494, 0.2612, 0.5051], ["B", 0.2181, 0.3812, 0.9631], ["B", 0.6702, 0.2055, 0.3189], ["N", 0.214, 0.4587, 0.8844], ["N", 0.5412, 0.7911, 0.7732], ["B", 0.2827, 0.2801, 0.1239], ["O", 0.2493, 0.3407, 0.2181], ["N", 0.4246, 0.2682, 0.6496], ["N", 0.8554, 0.8354, 0.9969], ["B", 0.8264, 0.3938, 0.8922], ["B", 0.5471, 0.9796, 0.6317], ["B", 0.771, 0.032, 0.2357], ["B", 0.2976, 0.5378, 0.8973], ["N", 0.3705, 0.1984, 0.1303], ["N", 0.1887, 0.5643, 0.4727], ["B", 0.2991, 0.3249, 0.3131], ["B", 0.0871, 0.8734, 0.1816], ["N", 0.3075, 0.826, 0.5155], ["N", 0.7366, 0.8728, 0.8278], ["B", 0.1902, 0.4069, 0.7778], ["O", 0.013, 0.0691, 0.6059], ["B", 0.9863, 0.1631, 0.6695], ["B", 0.8097, 0.5267, 0.765], ["B", 0.0443, 0.8592, 0.4793], ["B", 0.2782, 0.8702, 0.1629], ["N", 0.9432, 0.1541, 0.4475], ["O", 0.9736, 0.6774, 0.2789], ["N", 0.8464, 0.9747, 0.6978], ["N", 0.7488, 0.4587, 0.8323], ["B", 0.3922, 0.9045, 0.5269], ["B", 0.8736, 0.1418, 0.3585], ["O", 0.2331, 0.9162, 0.3546], ["B", 0.3968, 0.5677, 0.0825], ["N", 0.392, 0.5236, 0.5292], ["B", 0.8831, 0.2969, 0.0486], ["B", 0.6213, 0.0221, 0.1924], ["N", 0.1862, 0.8128, 0.1514], ["N", 0.4534, 0.1953, 0.4565], ["N", 0.0575, 0.9708, 0.4375], ["B", 0.1788, 0.67, 0.4148], ["N", 0.9914, 0.2687, 0.6123], ["B", 0.7981, 0.5215, 0.0302], ["O", 0.3442, 0.8008, 0.9145], ["N", 0.9529, 0.4681, 0.288], ["N", 0.3426, 0.775, 0.7147], ["B", 0.4797, 0.2692, 0.3759], ["N", 0.5799, 0.4739, 0.9529], ["N", 0.4636, 0.8992, 0.6189], ["N", 0.9182, 0.3386, 0.8359], ["O", 0.2405, 0.3041, 0.4008], ["O", 0.6441, 0.7454, 0.1967], ["N", 0.9043, 0.356, 0.4474], ["N", 0.8165, 0.7291, 0.1549], ["N", 0.2129, 0.0992, 0.3908], ["B", 0.7209, 0.8161, 0.1827], ["O", 0.7604, 0.5792, 0.6823], ["B", 0.9289, 0.7403, 0.1994], ["N", 0.5318, 0.08, 0.5734], ["B", 0.4706, 0.457, 0.9202], ["N", 0.9232, 0.5363, 0.7962], ["B", 0.7443, 0.9414, 0.7343], ["B", 0.9307, 0.2229, 0.8626], ["B", 0.124, 0.7041, 0.9102], ["O", 0.7384, 0.4243, 0.3688], ["N", 0.6772, 0.1097, 0.2514], ["N", 0.2548, 0.7015, 0.3407], ["O", 0.1774, 0.6667, 0.0031], ["B", 0.9065, 0.0753, 0.9901], ["O", 0.4286, 0.6171, 0.3032], ["N", 0.8764, 0.0614, 0.2705], ["O", 0.7777, 0.227, 0.3665], ["N", 0.8302, 0.3997, 0.0055], ["O", 0.4085, 0.3362, 0.3225], ["N", 0.9949, 0.5525, 0.4424], ["B", 0.9789, 0.4223, 0.7965], ["N", 0.369, 0.9115, 0.1648], ["B", 0.6929, 0.5152, 0.3175], ["N", 0.9135, 0.2943, 0.1586], ["B", 0.5477, 0.6862, 0.8331], ["O", 0.1762, 0.7555, 0.8351], ["B", 0.2212, 0.6998, 0.0981], ["O", 0.2453, 0.2147, 0.5616], ["N", 0.6349, 0.9498, 0.7], ["B", 0.8181, 0.8983, 0.907], ["B", 0.9763, 0.5809, 0.3287], ["N", 0.3812, 0.5139, 0.9784], ["N", 0.937, 0.0117, 0.0843], ["N", 0.077, 0.9864, 0.2351], ["B", 0.6422, 0.5016, 0.86], ["B", 0.3066, 0.2779, 0.6299], ["N", 0.3117, 0.6367, 0.1463], ["B", 0.2929, 0.5367, 0.5028], ["B", 0.1288, 0.9987, 0.3498], ["B", 0.4575, 0.933, 0.1057], ["N", 0.225, 0.3044, 0.0295], ["B", 0.4837, 0.195, 0.5743], ["B", 0.9373, 0.6099, 0.8919], ["O", 0.7531, 0.5957, 0.2844], ["B", 0.6295, 0.8612, 0.777], ["B", 0.4515, 0.82, 0.703], ["B", 0.5981, 0.5252, 0.0602], ["O", 0.5875, 0.2737, 0.3505], ["N", 0.984, 0.8238, 0.1516]]}, "run_times": ["r²SCAN and HSE06 on the channel's crystal in our DFT code (4 atoms): 11 s on 16 vCPUs (Intel Xeon).", "melt, quench and vibrations of the glass with PET-MAD, 6 runs (150 atoms): 3,141 to 7,347 s each on 4 vCPUs (AMD EPYC).", "r²SCAN relaxation of the glass in our DFT code, 6 runs (150 atoms): 185 to 853 s each on 16 vCPUs (AMD EPYC, Intel Xeon).", "levels of the glass in our DFT code, once with HSE06 and twice with dielectric-dependent PBE0, 6 runs (150 atoms): 237 to 1,122 s each on 16 vCPUs (AMD EPYC, Intel Xeon).", "melt and quench of the insulator on the channel with PET-MAD, 10 runs (333 atoms): 747 to 1,973 s each on 16 vCPUs (AMD EPYC, Intel Xeon).", "r²SCAN relaxation of the stack in our DFT code, 10 runs (423 atoms): 616 to 1,355 s each on 16 vCPUs (Intel Xeon)."]}